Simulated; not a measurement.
{"formula": "Sm2NiMnO6", "space_group": "P2_1/c", "property": "band gap", "method": {"name": "HSE06, without phonons or spin–orbit coupling", "program": "our DFT code", "known_error": "In our tests on 44 magnetic insulators of 3d metals, HSE06 missed the measured gap, mostly an edge of absorption, by 0.7 eV on average, and was usually too wide."}, "notes": ["The least direct gap is taken within one spin.", "Real 4f levels can lie within the gap, and absorb light below it.", "Excitations within a partly filled d shell can absorb light far below this gap.", "Coordinates of k are in the reciprocal axes of the conventional cell.", "The remaining notes are on the crystal's structure and ground state.", "Sm is calculated as trivalent, with its 4f electrons held in the core, so their moment and levels are left out. Its PAW file is pslibrary's, regenerated with an added f projector that was set by agreement with VASP.", "Sm's empty 4f level may really lie below the conduction band, and narrow the gap.", "r²SCAN+U can choose the wrong magnetic order, or give one to a crystal that really has none."], "values": {"band_gap_eV": 2.94, "gap_type": "indirect", "valence_top_at": "zone-boundary point k = (0.5, 0, 0)", "conduction_bottom_at": "zone-boundary point k = (0.5, 0.5, −0.5)", "least_direct_gap_eV": 3.34, "least_direct_gap_at": "zone-boundary point k = (0, 0.5, 0.5)", "sizes_of_the_largest_moments_within_atomic_spheres_μB": {"Mn": 2.71, "Ni": 1.67}}, "measured": ["Measured on Sm2MnNiO6 (P21/c): band gap 1.8 eV (film, 140 nm, 300 K, valence-band photoemission plus O K-edge absorption).", "Measured on Sm2MnNiO6 (P21/c): band gap 1.41 eV (nanostructure, UV-visible).", "Measured on Sm2MnNiO6 (P21/c): band gap 1.2 eV (nanostructure, UV-visible)."], "structure": {"cell": {"a": 5.33, "b": 5.533, "c": 9.277, "beta": 124.92}, "sites": [["Sm", "4e", 0.2351, 0.0594, 0.7494], ["Ni", "2a", 0, 0, 0], ["Mn", "2d", 0.5, 0, 0.5], ["O", "4e", 0.1666, 0.1953, 0.4547], ["O", "4e", 0.259, 0.7141, 0.4519], ["O", "4e", 0.3474, 0.0236, 0.2584]], "relaxed_in": "r²SCAN+U (U = 2.4 eV on Ni and 1.7 eV on Mn)", "starting_structure": "a calculated one from the Materials Project"}, "ground_state": {"method": "r²SCAN+U", "program": "our DFT code", "energy_above_hull_meV_per_atom": 0, "band_gap_eV": 2.02, "magnetic_order_without_4f_moments": "ferromagnetic"}, "notes_on_the_results": {"notes": ["Both edges belong to the majority spin."]}, "run_times": {"this_property": ["Our DFT code, HSE06 single point with band energies (20 atoms, 36 k-points, bands at 9 k-points, spin-polarised): 8.6 min on 16 vCPUs (AMD EPYC)."]}}